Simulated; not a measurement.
{"formula": "Zr3CoSi2", "space_group": "Pnma", "property": "orbital make-up of the electronic states", "method": {"name": "r²SCAN, with Löwdin's projections of the states", "program": "our DFT code", "known_error": "In our tests on 61 crystals, our DFT code and VASP agreed within 0.05 eV on a centre and 1 point on a share nine times in ten, but another choice of orbitals often changes a share by 10 to 60% of itself, and typically moves a centre by 0.1 eV, or by 0.3 for an early metal's d and 0.7 for a metal's p."}, "notes": ["Our DFT code projects the states on free atoms' orbitals, made orthogonal by Löwdin's method, and our own script averages over energy, so counts and shares are approximate.", "A shell's centre is the mean energy of the middle 80% of its filled states, over all its element's atoms, and its marks are the means around their 10% and 90% points. Its count includes its share of the bonds, so a formally empty shell has one too.", "Energies are from the Fermi level, and states are counted down to −12 eV, or −17 for Zr 4d and Si 3p. A shell may have gaps between its marks, so its centre is a mean and needn't be a level. Weight in a distant band can pull a mark far out, and the centre too.", "Densities of states are of both spins, and are converged to about 5%, except beside narrow peaks and in dips. Those at the Fermi level are averaged over about 0.1 eV, so beside a steep edge they take in its tail.", "The rest of the states lies in shells that aren't named, such as most elements' outer s, or in no orbital, as between the atoms. Most metals' empty p shells aren't projected on, so their neighbours' counts and shares take in part of that weight.", "The remaining notes are on the crystal's structure and ground state.", "r²SCAN puts the magnetic metals Cr, Fe and Co too low in energy beside many of their compounds, so one that has been made can seem unstable, most of all where that element is among its competing phases."], "caution": "The crystal's structure or ground state is in some doubt; see the notes after the results.", "structure": {"cell": {"a": 10.597, "b": 3.858, "c": 10.418}, "sites": [["Zr", "4c", 0.0511, 0.25, 0.1233], ["Zr", "4c", 0.2109, 0.25, 0.8062], ["Zr", "4c", 0.3799, 0.25, 0.065], ["Co", "4c", 0.1349, 0.25, 0.3597], ["Si", "4c", 0.3061, 0.25, 0.5025], ["Si", "4c", 0.4763, 0.25, 0.813]], "relaxed_in": "r²SCAN", "starting_structure": "a guess, made by putting other elements into a known structure and scaling its cell"}, "values": {"filled_shells": {"Zr 4d": {"electrons_per_atom": 3.1, "centre_eV": -2.03, "lower_mark_eV": -5.5, "upper_mark_eV": -0.4}, "Co 3d": {"electrons_per_atom": 7.9, "centre_eV": -2.08, "lower_mark_eV": -3.6, "upper_mark_eV": -0.7}, "Si 3p": {"electrons_per_atom": 3.1, "centre_eV": -2.88, "lower_mark_eV": -4.7, "upper_mark_eV": -1.0}}, "states_at_the_fermi_level_per_eV_per_atom": 0.54, "mean_states_per_eV_per_atom_in_ranges_from_the_fermi_level": {"−1.5 to 0 eV": 0.91, "−0.3 to 0 eV": 0.66, "0 to 0.3 eV": 0.54, "0 to 1.5 eV": 0.59}, "shares_at_the_fermi_level_percent": {"Zr 4d": 62, "Co 3d": 22, "Si 3p": 9, "the rest": 7}, "states_at_the_fermi_level_per_eV_per_atom_of_its_element": {"Zr 4d": 0.67, "Co 3d": 0.71, "Si 3p": 0.15}}, "ground_state": {"method": "r²SCAN", "program": "our DFT code", "energy_above_hull_meV_per_atom": 49, "magnetic_order": "antiferromagnetic"}, "notes_on_the_results": {"notes": ["Within 1.5 eV of the Fermi level the density of states, per eV and atom and averaged over about 0.1 eV, is highest (1.31) at −1.45 eV. Within 1.5 eV of the Fermi level it is lowest (0.40) at +1.35 eV.", "The remaining notes are on the crystal's structure and ground state.", "Only some starts reach its moments, and DFT often gives such a metal moments that the real one lacks, so this one's may not be real."]}, "run_times": {"this_property": ["Our DFT code, r²SCAN single point with density of states (24 atoms, 144 k-points, 833-point k-mesh for the density of states, spin-polarised): 16 min on 16 vCPUs (Intel Xeon)."]}}